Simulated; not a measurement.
{"formula": "Mn2Pd3Cu", "space_group": "Pmmm", "property": "relaxed structure and formation energy", "method": {"name": "r²SCAN", "program": "dft", "known_error": "On magnetic metals in our tests, it missed measured formation enthalpies by 0.08 eV per atom and volumes by 2% on average. Its competing phases and elements may have used any of our builds. Put on one zero, their energies agreed within 0.13 meV per atom in nine of ten, but about one magnetic run in fifty ended in another state."}, "notes": ["The hull is built from a list of measured and predicted phases of these elements, in the same method. Most of those were relaxed by a learned potential and then loosely by DFT, which in a few left the potential's cell as it was.", "In our tests the cohesive energies of 22 transition metals missed by 0.4 eV per atom on average, and a compound carries its elements' errors in proportion.", "The states at the Fermi level are averaged over about 0.1 eV.", "A label such as Pd1 counts that element's sites, in the structure's order.", "The formation energy is relative to antiferromagnetic δ-Mn (lower in r²SCAN than its usual form), fcc Pd (ferromagnetic in r²SCAN, unlike the real metal; the moments lower that metal by about 10 meV per Pd atom) and fcc Cu.", "Our list of phases has no other structure of this formula, so none was compared.", "r²SCAN can give a metal moments that are too large, or that the real one lacks, and can choose the wrong order.", "r²SCAN's large moments on Mn made several metals' volumes over 5% too large in our tests."], "caution": "Some of these results are doubtful; see the notes after them.", "values": {"formation_energy_eV_per_atom": -0.426, "energy_above_hull_meV_per_atom": 0, "cohesive_energy_eV_per_atom": 4.2, "band_gap_eV": 0.0, "states_at_fermi_level_per_eV_per_atom": 0.29, "unenhanced_sommerfeld_coefficient_mJ_per_K2_per_mol_of_atoms": 0.68, "density_g_per_cm3": 9.57, "volume_Å3_per_atom": 14.25, "magnetic_order": "antiferromagnetic", "kind_of_order_is_decided_in_this_method": true, "net_moment_μB_per_formula_unit": 0.0, "dimensions_of_bonding": 3, "is_polar": false, "nearest_neighbours_Å": {"Mn–Pd": 2.66, "Pd–Cu": 2.66}, "neighbours": {"Mn": "8 Pd (4 at 2.66 and 4 at 2.71 Å), 1 Cu at 2.77 Å and 3 Mn (2 at 2.85 and 1 at 2.96 Å) [cuboctahedron]", "Pd1": "8 Mn at 2.71 Å and 4 Pd (2 at 2.85 and 2 at 2.87 Å) [cuboctahedron]", "Pd2": "4 Cu at 2.66 Å, 4 Mn at 2.66 Å and 4 Pd (1 at 2.76, 2 at 2.85 and 1 at 2.87 Å) [cuboctahedron]", "Cu": "8 Pd at 2.66 Å, 2 Mn at 2.77 Å and 2 Cu at 2.85 Å [cuboctahedron]"}, "lowest_mixture_of_other_formulas": [{"formula": "MnPd2Cu", "space_group": "P4/mmm", "share_of_atoms": 0.667, "formation_energy_eV_per_atom": -0.364, "structure_is_from": "OQMD"}, {"formula": "MnPd", "space_group": "P4/mmm", "share_of_atoms": 0.333, "formation_energy_eV_per_atom": -0.544, "structure_is_from": "the Materials Project"}], "energy_above_that_mixture_meV_per_atom": -1}, "structure": {"cell": {"a": 2.851, "b": 3.531, "c": 8.494}, "sites": [["Mn", "2q", 0, 0, 0.1742], ["Pd", "1f", 0.5, 0.5, 0], ["Pd", "2t", 0.5, 0.5, 0.3376], ["Cu", "1c", 0, 0, 0.5]], "relaxed_in": "r²SCAN", "before_relaxation": {"source": "a calculated one from the Alexandria database", "space_group": "P4/mmm", "cell": {"a": 2.98, "c": 9.949}, "sites": [["Mn", "2g", 0, 0, 0.1732], ["Pd", "1c", 0.5, 0.5, 0], ["Pd", "2h", 0.5, 0.5, 0.3395], ["Cu", "1b", 0, 0, 0.5]]}}, "notes_on_the_results": {"notes": ["DFT reaches this structure both by itself and after a learned potential has taken the relaxation's first steps. No distortion of lower symmetry was looked for, except any that an order of spins or orbitals brings, so the crystal may be unstable against one.", "The crystal's relaxation began in space group P4/mmm with 6 atoms in the primitive cell, and didn't keep that symmetry.", "Against the structure on which the magnetic orders were first compared, the lowest one's relaxation strains the crystal by up to 11.8%.", "Its electrons could fill whole bands, but these overlap the next by at least 1.42 eV."]}, "run_times": {"relaxation_and_ground_state": ["The learned potential PET-OMat, first guess at the structure, which DFT may not use (6 atoms): 10 s on 4 vCPUs (AMD EPYC).", "r²SCAN single point, 36 runs (spin-polarised): from 8 s (6 atoms, 128 k-points) to 41 s (12 atoms, 200 k-points, light settings) on 4 vCPUs (Intel Xeon), summing to 13 min.", "r²SCAN single point, 6 runs (spin-polarised): from 9 s (12 atoms, 256 k-points, light settings) to 42 s (24 atoms, 128 k-points, light settings) on 16 vCPUs, summing to 2.6 min.", "r²SCAN relaxation, 11 runs (spin-polarised): from 9 s (6 atoms, 432 k-points, 5 steps) to 68 s (12 atoms, 240 k-points, 5 steps) on 16 vCPUs, summing to 6.0 min.", "r²SCAN relaxation, 2 runs (6 atoms, 243 k-points, spin-polarised): 16 s (2 steps) and 26 s (6 steps) on 4 vCPUs (Intel Xeon).", "r²SCAN single point with band energies (12 atoms, 480 k-points, bands at 220 k-points, spin-polarised): 20 s on 16 vCPUs (AMD EPYC).", "Together these used 3.3 vCPU-hours."]}}